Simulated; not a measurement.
{"formula": "F", "space_group": "Cmce", "property": "effective masses", "method": {"name": "r²SCAN+rVV10 without spin–orbit coupling or phonons, as the bare bands' conductivity masses, averaged over each edge's carriers at 300 K", "program": "The DFT code and BoltzTraP2 26.3.1"}, "notes": ["A carrier's mass is the harmonic mean over directions.", "The distance to the next band is the least at one k-point, among the states within 0.1 eV of the edge.", "The remaining notes are on the crystal's structure and ground state.", "In a crystal of molecules, the gap in r²SCAN+rVV10 was typically 35 to 45% narrower than by G₀W₀ in our tests."], "caution": "Some of these results are doubtful; see the notes after them.", "values": {"electron_mass_mₑ": 2.9, "electron_masses_by_direction_mₑ": {"along c": 1.4, "along b": 5.8, "along a": 6.1}, "electron_density_of_states_mass_mₑ": 3.6, "effective_density_of_conduction_states_at_300_K_per_cm3": 1.7e+20, "conduction_bottom_at": "Γ", "distance_to_the_next_conduction_band_eV": 0.91, "hole_mass_mₑ": 14, "hole_masses_by_direction_mₑ": {"along a": 8.5, "along b": 12, "along c": 47}, "hole_density_of_states_mass_mₑ": 22, "effective_density_of_valence_states_at_300_K_per_cm3": 2.5e+21, "valence_top_at": "Γ", "distance_to_the_next_valence_band_eV": 0.0}, "structure": {"cell": {"a": 4.928, "b": 3.247, "c": 6.503}, "sites": [["F", "8f", 0, 0.0958, 0.0965]], "relaxed_in": "r²SCAN+rVV10", "starting_structure": "a measured one from the Crystallography Open Database"}, "ground_state": {"method": "r²SCAN+rVV10", "program": "dft", "energy_above_hull_meV_per_atom": 0, "magnetic_order": "none"}, "notes_on_the_results": {"notes": ["The remaining notes are on the crystal's structure and ground state.", "Its volume ends 19% smaller than in the measured structure from which it began. The calculation leaves out thermal and zero-point expansion.", "The crystal's relaxation began in space group C2/c with 4 atoms in the primitive cell, and ended within 0.03 Å of the higher symmetry of space group Cmce."], "on_the_method": {"known_error": "We have no test on crystals of molecules or on bands as narrow as its holes', whose masses depend strongly on the functional, and whose real carriers often hop as small polarons."}}, "run_times": {"this_property": ["r²SCAN+rVV10 single point with band energies, 5 runs (4 atoms, 192 k-points): from 5 s (bands at 196 k-points) to 7 s (bands at 320 k-points) on 4 vCPUs (AMD EPYC), summing to 30 s.", "BoltzTraP2, band interpolation and Boltzmann transport (4 atoms, 5 bands, 723 irreducible k-points): 22 s on 4 vCPUs (Intel Xeon).", "Together these used 3.5 vCPU-minutes."]}}